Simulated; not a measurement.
{"formula": "ZnP2", "space_group": "P2_1/c", "property": "point defect", "of": {"defect": "Zn vacancy", "site": ["Zn", "4e", 0.082, 0.2471, 0.3945]}, "method": {"name": "HSE06 supercell at one k-point, with the atoms relaxed from where r²SCAN left them after a search in PBEsol, and corrected for its size, with r²SCAN's changes of energy in a larger supercell of 96 atoms", "program": "VASP 6.6.1, with our DFT code for the band gap and the permittivities, and pydefect 0.10.1 for the correction", "known_error": "This sort of defect wasn't checked systematically, but donors' levels deeper than 0.1 eV were 0.3 eV from measured ones on average, and anion vacancies' 0.5 eV; those tests had no larger supercell and no relaxation in the hybrid."}, "notes": ["An element's sites are numbered in the order in which the structure lists them."], "caution": "Some of these results are doubtful; see the notes after them.", "values": {"host_band_gap_eV": 1.44, "stable_charges": [0, -1, -2], "further_charges_may_be_stable": true, "transition_levels": [{"charges": "0/-1", "above_valence_band_eV": null, "below_conduction_band_eV": null}, {"charges": "-1/-2", "above_valence_band_eV": 1.01, "below_conduction_band_eV": 0.42}], "capture_of_a_carrier": {"charge_before": -2, "captures": "hole", "zero_phonon_line_eV": 1.01, "relaxation_energy_eV": 0.11, "mean_phonon_energy_meV": 32, "huang_rhys_factor": 3.3, "classical_barrier_to_nonradiative_capture_eV": 1.92, "emission_peak_if_radiative_eV": 0.91, "emission_width_at_300_K_eV": 0.19}}, "structure": {"cell": {"a": 8.811, "b": 7.264, "c": 7.533, "beta": 102.34}, "sites": [["Zn", "4e", 0.082, 0.2471, 0.3945], ["Zn", "4e", 0.3923, 0.5962, 0.2243], ["P", "4e", 0.0766, 0.744, 0.8948], ["P", "4e", 0.2351, 0.5191, 0.44], ["P", "4e", 0.242, 0.5157, 0.9282], ["P", "4e", 0.3756, 0.573, 0.7165]], "relaxed_in": "r²SCAN", "starting_structure": "a calculated one from the Materials Project"}, "ground_state": {"method": "r²SCAN", "program": "our DFT code", "energy_above_hull_meV_per_atom": 0, "magnetic_order": "none"}, "notes_on_the_results": {"notes": ["Charges from +2 to −2 were calculated, in a supercell of 48 atoms whose images lie 10.3 Å apart. There, at one mean-value k-point, away from Γ, VASP relaxed 24 defect structures with PBEsol, and then, with r²SCAN, the best at each charge that the defect held. A relaxation stops, often at its first step in the second functional, once it is predicted to gain under 4 meV more in the first or 8 meV in the second, and that gain is counted. One that runs out of steps may have up to 50 meV left. The size correction (after Kumagai and Oba) uses a static permittivity of 9.7 to 10.9 by axis. Each of two sites of Zn had its own search through the charges. The numbers here are for the site Zn1, on which the defect costs least in r²SCAN, to within 0.1 eV, in mid-gap.", "VASP then relaxed the perfect cell and three of the defect's structures in HSE06, on the same lattice. The perfect cell's atoms moved by up to 0.02 Å, which gained 0.05 eV, and the defect's structures were given the same moves beforehand. The valence-band top is the perfect cell's highest level, moved by r²SCAN's step from its k-point to the true top. The gap of 1.44 eV is HSE06's by our DFT code on r²SCAN's structure, less the 0.01 eV by which relaxing narrowed it at the cell's k-point.", "A carrier is widely spread in the hybrid. In so small a cell its exchange with itself and the size correction then make its level too deep, so that isn't settled. In our tests such acceptors came out 0.15 to 0.35 eV deeper than measured.", "With r²SCAN, VASP also relaxed the states that are stable or nearly so in a larger supercell, of 96 atoms whose images lie 12.6 Å apart, and corrected them likewise. That changed their energies by −0.03 eV at 0, −0.01 eV at −1 and +0.04 eV at −2. HSE06 wasn't run in that cell, and its energies at those charges are given the same changes.", "As the Fermi level rises through the gap, the defect's charge goes from 0 to −1, then −2. (0/−1) isn't settled, and came out 0.42 eV above the valence-band top and 1.02 eV below the conduction-band bottom. (−1/−2) lies 1.01 eV above the valence-band top and 0.42 eV below the conduction-band bottom. No positive state was found to be stable in the gap.", "Counting from the valence-band top, the study from r²SCAN's energies, in HSE06's gap of 1.45 eV on r²SCAN's structure, has (0/−1) at 0.26 eV; (−1/−2) at 0.80 eV.", "At a charge of 0, its 4 nearest P (at first 2.33 to 2.39 Å away) move about 0.2 Å inwards. At a charge of −1, with one unpaired electron and 54% of the atoms' spin on two P, its 4 nearest P (at first 2.33 to 2.39 Å away) move about 0.15 Å inwards. At a charge of −2, its 4 nearest P (at first 2.33 to 2.39 Å away) move about 0.15 Å inwards.", "The defect's own relaxation in HSE06 gained 0.04 eV at 0, 0.04 eV at −1 and 0.03 eV at −2. At a charge of 0 a carrier has a wide orbital, which in so small a cell gains up to 0.14 eV too much by exchange with itself, so it may be bound that much less.", "At a charge of −2 the defect can capture a hole from the valence-band top, which frees 1.01 eV. The atoms then move, by 1.3 amu^½ Å in mass-weighted distance, and give 0.11 eV to phonons, so the emission peaks at 0.91 eV. Of that relaxation, 0.02 eV is the correction for the cell's size, mostly for the ions' polarisation beyond it. The motion and its forces are only those within the cell. By the forces that set off that motion, the phonons' mean energy is 32 meV, and so the Huang–Rhys factor is 3.3. That makes the band 0.14 eV wide at half its height in the cold, and 0.19 eV at 300 K. The two states' parabolas cross 1.9 eV up, which is the classical barrier to capture without light. Any error in HSE06's gap passes into these energies. Stiff modes rule the phonons' mean energy, so the Huang–Rhys factor is a lower bound. In our one test, HSE06 put the emission of C in GaN 0.6 eV too low.", "The levels on the other site are only for information, and are from r²SCAN's energies in the first supercell, counted from HSE06's valence-band top. On Zn2 it costs 0.03 eV more in mid-gap, and has (0/−1) shallow, about 0.057 eV from the valence-band top by a hydrogen-like model; (−1/−2) shallow, about 0.23 eV from the valence-band top by a hydrogen-like model. Another site is within 0.1 eV of the cheapest somewhere in the gap, and its deepest level may differ from the reported site's by over 0.25 eV, so the real crystal may have both sites' levels.", "The study in r²SCAN has these doubts, which the hybrid hasn't tested. Two or more of the vacancy's holes can bond the anions around it in many ways, and the search began from few of those. In our tests on cations' vacancies a wider one lowered some states by over 1 eV, and changed the stable charges of 25 of 38, mostly by adding a positive one low in the gap. So at the charges that hold that many holes the energy may be too high, and a stable charge or a level may be missing or wrong.", "Another form of this crystal is 1 meV per atom lower, so this one may be unstable to a distortion that this supercell can't hold.", "The remaining notes are on the crystal's structure and ground state.", "At its size, the gap in r²SCAN is typically 20 to 40% too narrow, by our tests, and can be under half the real one."]}, "run_times": {"this_property": ["Our DFT code, r²SCAN single point (24 atoms, 24 k-points): 12 s on 4 vCPUs (AMD EPYC).", "Our DFT code, HSE06 single point with band energies (24 atoms, 36 k-points, bands at 2 k-points): 2.0 min on 32 vCPUs (AMD EPYC).", "Our DFT code, r²SCAN single point with band energies (24 atoms, 40 k-points, bands at 4 k-points): 10 s on 16 vCPUs (AMD EPYC).", "Our DFT code, r²SCAN DFPT Γ-point phonons, permittivity and Born charges with their ground state (24 atoms, 54 k-points, 250-point k-mesh for the density and further k-points of its own for the field's response): 8.6 min on 16 vCPUs (AMD EPYC).", "pydefect, finite-size charge corrections, 27 runs: 2 to 4 s each on 4 vCPUs (AMD EPYC), summing to 72 s.", "Its runs, timed or not, include those on the perfect crystal, and the semilocal search for the defect's structures."]}}